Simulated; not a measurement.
{"formula": "K2Tl2S3", "space_group": "C2/m", "property": "refractive index and optical absorption", "method": {"name": "r²SCAN+rVV10 by independent particles, moved to HSE06's gap, without excitons, local fields, phonons or spin–orbit coupling", "program": "dft", "known_error": "In our tests on 54 crystals with direct gaps over 1.2 eV, it missed the refractive index measured below the gap by 3% on average, while Abbe numbers were about a quarter too high, and absorption near the edge was often only half the measured."}, "notes": ["If p, d or f levels of Tl form a band edge, spin–orbit coupling mixes them, which can shrink the spread between polarisations.", "The onsets share the error of HSE06's gap. In our tests on 150 semiconductors to which it gave 1 to 4 eV, HSE06 missed the measured gap by 0.3 eV on average, and was up to about 1 eV too narrow in ionic ones.", "Coordinates of k are in the reciprocal axes of the conventional cell.", "The remaining notes are on the crystal's structure and ground state.", "Without spin–orbit coupling, a narrow gap in r²SCAN+rVV10 of a compound of Sb, Te, Hg or Tl can be too wide as well as too narrow."], "values": {"refractive_index_at_long_wavelengths": 2.91, "electronic_permittivity": 9.53, "refractive_index_at_589_nm": 2.28, "refractive_index_at_589_nm_by_polarisation": {"at 55° from c": 2.05, "at 34° from a": 2.33, "along b": 2.46}, "birefringence_at_long_wavelengths": 2.214, "birefringence_at_589_nm": 0.415, "abbe_number": null, "onset_of_direct_absorption_at_1_per_μm_eV": 1.23, "onset_above_band_gap_eV": 0.21, "onset_of_direct_absorption_at_10_per_μm_eV": 1.48, "direct_absorption_at_589_nm_per_μm": 57, "efficiency_of_an_ideal_solar_cell_0.5_μm_thick_by_direct_absorption_percent": 25.4}, "structure": {"cell": {"a": 15.083, "b": 4.276, "c": 7.423, "beta": 111}, "sites": [["K", "4i", 0.3866, 0, 0.1414], ["Tl", "4i", 0.156, 0, 0.3166], ["S", "2a", 0, 0, 0], ["S", "4i", 0.2268, 0, 0.7085]], "relaxed_in": "r²SCAN+rVV10", "starting_structure": "a calculated one from the Alexandria database"}, "ground_state": {"method": "r²SCAN+rVV10", "program": "dft", "energy_above_hull_meV_per_atom": 80, "magnetic_order": "none"}, "notes_on_the_results": {"notes": ["Every transition is moved up by 0.28 eV, which makes the least direct gap 1.23 eV, as in HSE06. The band gap in HSE06 is 1.02 eV, and without phonons nothing is absorbed between the two.", "The transition across r²SCAN+rVV10's least direct gap, at a point near k = (0.49, 0, 0.13), is allowed: its Kane energy 2|p|²/m is 1.78 eV, as a mean over polarisations.", "Some polarisation reaches 1 per μm at 1.23 eV, and at 2.24 eV all of them do, a spread of 1.01 eV. The first polarisation lies at 55° from c and the last at 34° from a, 89° apart.", "Up to 8 eV, the mean ε₂, smoothed by 0.1 eV, has peaks of 25 at 1.9 eV, 3.6 at 3.3 eV and 5.7 at 6.1 eV.", "Light of 589 nm lies above the direct gap, so the index there is the real part of a complex one, which we haven't tested and which can change fast with the wavelength. The mean index doesn't rise from 656 nm to 486, where it is 3.87 and 1.80, so it has no Abbe number.", "The mean indices, the absorption, its onsets and the efficiency are from n and k averaged over the three principal polarisations, whose permittivities are the eigenvalues of the complex tensor. The electronic permittivity is the mean of those eigenvalues in the static limit, and so needn't be the mean index squared. At 589 nm the three polarisations have indices of 2.05, 2.33 and 2.46, and coefficients 4πk/λ of 171, 0.53 and 0.87 per μm. The onsets that are given for single polarisations are for linear ones, which needn't be these. Where the polarisations differ much, a real film or powder can be far from their mean, depending on its grains' size and orientation. For the first polarisation, ε₁ is negative, and a flat face would reflect 89% of the light, so the coefficient says how fast light dies away inside the crystal, and not how much of a beam is absorbed. Strong transitions at lower photon energies push at least one polarisation's ε₁ near or below zero there. Local fields and those transitions' lifetimes would move and weaken that resonance, so the values at this wavelength are only rough.", "Sunlight (AM1.5G) offers 47.3 mA/cm² above the band gap of 1.02 eV, of which a film 500 nm thick on a mirror, with no reflection at its front, absorbs 38.3 by direct transitions. With only the radiative loss of a perfect absorber with that gap, a film's efficiency would be 25.4%."]}, "run_times": {"this_property": ["HSE06 single point with band energies (7 atoms, 80 k-points, bands at 6 k-points): 15 s on 16 vCPUs (Intel Xeon).", "r²SCAN+rVV10 single point with independent-particle optics (7 atoms, 160 k-points, 80-point k-mesh for the optics, 71 bands, k·p interpolation between the k-points): 36 s on 4 vCPUs (Intel Xeon).", "r²SCAN+rVV10 single point with independent-particle optics (7 atoms, 160 k-points, 1 k-point for the optics, 12 empty bands): 25 s on 4 vCPUs (Intel Xeon).", "Together these used 8.1 vCPU-minutes."]}}